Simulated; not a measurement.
{"formula": "SnH5C2PO3", "space_group": "Cc", "property": "infrared spectrum", "method": {"name": "r²SCAN+rVV10, from the harmonic vibrations at Γ and the Born charges, with the response to a field in r²SCAN", "program": "dft", "known_error": "In our tests of r²SCAN on 200 measured infrared and Raman lines of 41 crystals, half of the frequencies were within 1.6% and nine in ten within 7%, soft ones worst, but no intensity was compared with a measurement."}, "notes": ["By symmetry, the optical modes are 34A′ + 35A″, seen in both Raman and infrared spectra.", "Only a few kinds of bond are examined in naming a mode's motion, so it may also stretch others.", "The lines are at their harmonic, transverse frequencies. Stability away from Γ wasn't calculated. Intensities are areas, averaged over directions and for a mole of the formula as it's written. A relative one has the largest as 100. Brackets give the direction of the field that is absorbed. Only the main shares of the kinetic energy are given.", "Harmonic stretches of bonds to H lie several per cent above the real ones.", "The values leave out spin–orbit coupling.", "The remaining notes are on the crystal's structure and ground state.", "The gap in r²SCAN+rVV10 is typically 20 to 30% too narrow, by our tests."], "structure": {"cell": {"a": 4.597, "b": 18.291, "c": 6.396, "beta": 99.19}, "sites": [["Sn", "4a", 0, 0.0707, 0], ["H", "4a", 0.0702, 0.2632, 0.188], ["H", "4a", 0.1562, 0.3739, 0.8399], ["H", "4a", 0.2418, 0.2433, 0.9662], ["H", "4a", 0.3222, 0.1696, 0.366], ["H", "4a", 0.411, 0.3044, 0.1615], ["C", "4a", 0.0313, 0.3497, 0.9548], ["C", "4a", 0.1988, 0.2866, 0.0749], ["P", "4a", 0.4401, 0.0774, 0.621], ["O", "4a", 0.2245, 0.4647, 0.2136], ["O", "4a", 0.231, 0.0273, 0.4747], ["O", "4a", 0.3017, 0.1122, 0.7995]], "relaxed_in": "r²SCAN+rVV10", "starting_structure": "a measured one from the Crystallography Open Database"}, "values": {"infrared_active_lines": 69, "strongest_line_cm-1": 961, "its_intensity_km_per_mol": 764, "total_intensity_km_per_mol": 4148, "highest_polar_longitudinal_frequency_cm-1": 3101, "lines": [{"frequency_cm-1": 60, "symmetry": "A″ (∥ b)", "relative_intensity": 0, "raman_active": true, "kinetic_energy": "Sn 51%, O 20%"}, {"frequency_cm-1": 70, "symmetry": "A′ (⊥ b)", "relative_intensity": 1, "raman_active": true, "kinetic_energy": "Sn 42%, C 32%"}, {"frequency_cm-1": 85, "symmetry": "A″ (∥ b)", "relative_intensity": 0, "raman_active": true, "kinetic_energy": "H 28%, Sn 28%, C 27%"}, {"frequency_cm-1": 90, "symmetry": "A′ (⊥ b)", "relative_intensity": 3, "raman_active": true, "kinetic_energy": "C 31%, Sn 27%, H 25%"}, {"frequency_cm-1": 93, "symmetry": "A″ (∥ b)", "relative_intensity": 0, "raman_active": true, "kinetic_energy": "Sn 60%"}, {"frequency_cm-1": 107, "symmetry": "A′ (⊥ b)", "relative_intensity": 0, "raman_active": true, "kinetic_energy": "C 42%, O 25%, H 18%"}, {"frequency_cm-1": 122, "symmetry": "A″ (∥ b)", "relative_intensity": 0, "raman_active": true, "kinetic_energy": "C 51%, O 25%, H 18%", "motion": "turns C₂H₅PO₃ groups"}, {"frequency_cm-1": 122, "symmetry": "A′ (⊥ b)", "relative_intensity": 2, "raman_active": true, "kinetic_energy": "C 34%, Sn 30%, H 22%"}, {"frequency_cm-1": 126, "symmetry": "A″ (∥ b)", "relative_intensity": 0, "raman_active": true, "kinetic_energy": "C 52%, O 21%, H 17%", "motion": "turns C₂H₅PO₃ groups"}, {"frequency_cm-1": 154, "symmetry": "A″ (∥ b)", "relative_intensity": 0, "raman_active": true, "kinetic_energy": "O 50%, Sn 20%, C 17%"}, {"frequency_cm-1": 155, "symmetry": "A′ (⊥ b)", "relative_intensity": 9, "raman_active": true, "kinetic_energy": "O 47%, H 18%, C 17%"}, {"frequency_cm-1": 164, "symmetry": "A″ (∥ b)", "relative_intensity": 0, "raman_active": true, "kinetic_energy": "O 52%, Sn 17%"}, {"frequency_cm-1": 173, "symmetry": "A′ (⊥ b)", "relative_intensity": 9, "raman_active": true, "kinetic_energy": "O 61%"}, {"frequency_cm-1": 195, "symmetry": "A′ (⊥ b)", "relative_intensity": 6, "raman_active": true, "kinetic_energy": "O 35%, H 19%, C 18%"}, {"frequency_cm-1": 213, "symmetry": "A″ (∥ b)", "relative_intensity": 3, "raman_active": true, "kinetic_energy": "O 31%, Sn 27%, C 18%"}, {"frequency_cm-1": 231, "symmetry": "A′ (⊥ b)", "relative_intensity": 7, "raman_active": true, "kinetic_energy": "H 43%, O 24%", "motion": "bends C₂H₅PO₃ groups"}, {"frequency_cm-1": 247, "symmetry": "A″ (∥ b)", "relative_intensity": 0, "raman_active": true, "kinetic_energy": "O 59%, H 21%"}, {"frequency_cm-1": 254, "symmetry": "A′ (⊥ b)", "relative_intensity": 7, "raman_active": true, "kinetic_energy": "O 34%, Sn 27%, H 17%"}, {"frequency_cm-1": 255, "symmetry": "A″ (∥ b)", "relative_intensity": 0, "raman_active": true, "kinetic_energy": "H 42%, C 27%, O 21%", "motion": "bends C₂H₅PO₃ groups"}, {"frequency_cm-1": 285, "symmetry": "A′ (⊥ b)", "relative_intensity": 0, "raman_active": true, "kinetic_energy": "C 38%, O 31%, H 24%", "motion": "bends C₂H₅PO₃ groups"}, {"frequency_cm-1": 286, "symmetry": "A″ (∥ b)", "relative_intensity": 0, "raman_active": true, "kinetic_energy": "H 41%, C 30%, O 21%", "motion": "bends C₂H₅PO₃ groups"}, {"frequency_cm-1": 348, "symmetry": "A′ (⊥ b)", "relative_intensity": 6, "raman_active": true, "kinetic_energy": "O 67%, H 16%", "motion": "bends C₂H₅PO₃ groups"}, {"frequency_cm-1": 360, "symmetry": "A″ (∥ b)", "relative_intensity": 0, "raman_active": true, "kinetic_energy": "O 61%, H 17%", "motion": "bends C₂H₅PO₃ groups"}, {"frequency_cm-1": 411, "symmetry": "A′ (⊥ b)", "relative_intensity": 12, "raman_active": true, "kinetic_energy": "O 86%", "motion": "bends C₂H₅PO₃ groups"}, {"frequency_cm-1": 427, "symmetry": "A″ (∥ b)", "relative_intensity": 0, "raman_active": true, "kinetic_energy": "O 74%", "motion": "bends C₂H₅PO₃ groups"}, {"frequency_cm-1": 476, "symmetry": "A′ (⊥ b)", "relative_intensity": 15, "raman_active": true, "kinetic_energy": "O 68%, P 19%", "motion": "bends C₂H₅PO₃ groups"}, {"frequency_cm-1": 493, "symmetry": "A″ (∥ b)", "relative_intensity": 2, "raman_active": true, "kinetic_energy": "O 73%", "motion": "bends C₂H₅PO₃ groups"}, {"frequency_cm-1": 494, "symmetry": "A′ (⊥ b)", "relative_intensity": 9, "raman_active": true, "kinetic_energy": "O 65%", "motion": "bends C₂H₅PO₃ groups"}, {"frequency_cm-1": 497, "symmetry": "A″ (∥ b)", "relative_intensity": 11, "raman_active": true, "kinetic_energy": "O 65%, P 17%", "motion": "bends C₂H₅PO₃ groups"}, {"frequency_cm-1": 558, "symmetry": "A″ (∥ b)", "relative_intensity": 6, "raman_active": true, "kinetic_energy": "O 61%, P 24%", "motion": "bends C₂H₅PO₃ groups"}, {"frequency_cm-1": 563, "symmetry": "A′ (⊥ b)", "relative_intensity": 7, "raman_active": true, "kinetic_energy": "O 56%, P 25%", "motion": "bends C₂H₅PO₃ groups"}, {"frequency_cm-1": 729, "symmetry": "A″ (∥ b)", "relative_intensity": 6, "raman_active": true, "kinetic_energy": "C 34%, P 29%, H 21%", "motion": "stretches C–P"}, {"frequency_cm-1": 736, "symmetry": "A′ (⊥ b)", "relative_intensity": 4, "raman_active": true, "kinetic_energy": "C 36%, P 32%, H 16%", "motion": "stretches C–P"}, {"frequency_cm-1": 753, "symmetry": "A″ (∥ b)", "relative_intensity": 0, "raman_active": true, "kinetic_energy": "H 71%, C 21%", "motion": "bends C₂H₅PO₃ groups"}, {"frequency_cm-1": 755, "symmetry": "A′ (⊥ b)", "relative_intensity": 1, "raman_active": true, "kinetic_energy": "H 74%, C 20%", "motion": "bends C₂H₅PO₃ groups"}, {"frequency_cm-1": 957, "symmetry": "A″ (∥ b)", "relative_intensity": 23, "raman_active": true, "kinetic_energy": "O 64%, P 19%", "motion": "stretches P–O"}, {"frequency_cm-1": 961, "symmetry": "A′ (⊥ b)", "relative_intensity": 100, "raman_active": true, "kinetic_energy": "O 60%, P 27%", "motion": "stretches P–O"}, {"frequency_cm-1": 984, "symmetry": "A′ (⊥ b)", "relative_intensity": 23, "raman_active": true, "kinetic_energy": "H 57%, C 27%", "motion": "bends C₂H₅PO₃ groups"}, {"frequency_cm-1": 986, "symmetry": "A″ (∥ b)", "relative_intensity": 3, "raman_active": true, "kinetic_energy": "H 55%, C 23%", "motion": "bends C₂H₅PO₃ groups"}, {"frequency_cm-1": 1000, "symmetry": "A′ (⊥ b)", "relative_intensity": 61, "raman_active": true, "kinetic_energy": "O 56%, H 22%, P 16%", "motion": "stretches P–O"}, {"frequency_cm-1": 1003, "symmetry": "A″ (∥ b)", "relative_intensity": 6, "raman_active": true, "kinetic_energy": "O 58%, P 21%, H 15%", "motion": "stretches P–O"}, {"frequency_cm-1": 1022, "symmetry": "A′ (⊥ b)", "relative_intensity": 54, "raman_active": true, "kinetic_energy": "H 56%, P 16%", "motion": "bends C₂H₅PO₃ groups"}, {"frequency_cm-1": 1024, "symmetry": "A″ (∥ b)", "relative_intensity": 0, "raman_active": true, "kinetic_energy": "H 64%, C 18%", "motion": "bends C₂H₅PO₃ groups"}, {"frequency_cm-1": 1044, "symmetry": "A′ (⊥ b)", "relative_intensity": 76, "raman_active": true, "kinetic_energy": "O 52%, P 42%", "motion": "stretches P–O antisymmetrically"}, {"frequency_cm-1": 1057, "symmetry": "A″ (∥ b)", "relative_intensity": 0, "raman_active": true, "kinetic_energy": "C 63%, H 33%"}, {"frequency_cm-1": 1061, "symmetry": "A′ (⊥ b)", "relative_intensity": 2, "raman_active": true, "kinetic_energy": "C 61%, H 36%"}, {"frequency_cm-1": 1089, "symmetry": "A″ (∥ b)", "relative_intensity": 40, "raman_active": true, "kinetic_energy": "O 55%, P 41%", "motion": "stretches P–O antisymmetrically"}, {"frequency_cm-1": 1260, "symmetry": "A″ (∥ b)", "relative_intensity": 0, "raman_active": true, "kinetic_energy": "H 81%, C 18%", "motion": "bends C₂H₅PO₃ groups"}, {"frequency_cm-1": 1269, "symmetry": "A′ (⊥ b)", "relative_intensity": 2, "raman_active": true, "kinetic_energy": "H 81%, C 18%", "motion": "bends C₂H₅PO₃ groups"}, {"frequency_cm-1": 1283, "symmetry": "A′ (⊥ b)", "relative_intensity": 0, "raman_active": true, "kinetic_energy": "H 61%, C 38%", "motion": "bends C₂H₅PO₃ groups"}, {"frequency_cm-1": 1288, "symmetry": "A″ (∥ b)", "relative_intensity": 2, "raman_active": true, "kinetic_energy": "H 62%, C 36%", "motion": "bends C₂H₅PO₃ groups"}, {"frequency_cm-1": 1394, "symmetry": "A′ (⊥ b)", "relative_intensity": 0, "raman_active": true, "kinetic_energy": "H 82%, C 17%", "motion": "bends C₂H₅PO₃ groups"}, {"frequency_cm-1": 1396, "symmetry": "A″ (∥ b)", "relative_intensity": 0, "raman_active": true, "kinetic_energy": "H 83%, C 17%", "motion": "bends C₂H₅PO₃ groups"}, {"frequency_cm-1": 1434, "symmetry": "A′ (⊥ b)", "relative_intensity": 1, "raman_active": true, "kinetic_energy": "H 93%", "motion": "bends C₂H₅PO₃ groups"}, {"frequency_cm-1": 1435, "symmetry": "A″ (∥ b)", "relative_intensity": 0, "raman_active": true, "kinetic_energy": "H 93%", "motion": "bends C₂H₅PO₃ groups"}, {"frequency_cm-1": 1484, "symmetry": "A′ (⊥ b)", "relative_intensity": 0, "raman_active": true, "kinetic_energy": "H 96%", "motion": "bends C₂H₅PO₃ groups"}, {"frequency_cm-1": 1485, "symmetry": "A″ (∥ b)", "relative_intensity": 2, "raman_active": true, "kinetic_energy": "H 97%", "motion": "bends C₂H₅PO₃ groups"}, {"frequency_cm-1": 1505, "symmetry": "A″ (∥ b)", "relative_intensity": 0, "raman_active": true, "kinetic_energy": "H 97%", "motion": "bends C₂H₅PO₃ groups"}, {"frequency_cm-1": 1509, "symmetry": "A′ (⊥ b)", "relative_intensity": 1, "raman_active": true, "kinetic_energy": "H 97%", "motion": "bends C₂H₅PO₃ groups"}, {"frequency_cm-1": 3009, "symmetry": "A′ (⊥ b)", "relative_intensity": 1, "raman_active": true, "kinetic_energy": "H 95%", "motion": "stretches C–H symmetrically"}, {"frequency_cm-1": 3009, "symmetry": "A″ (∥ b)", "relative_intensity": 0, "raman_active": true, "kinetic_energy": "H 95%", "motion": "stretches C–H symmetrically"}, {"frequency_cm-1": 3018, "symmetry": "A″ (∥ b)", "relative_intensity": 6, "raman_active": true, "kinetic_energy": "H 97%", "motion": "stretches C–H symmetrically"}, {"frequency_cm-1": 3019, "symmetry": "A′ (⊥ b)", "relative_intensity": 2, "raman_active": true, "kinetic_energy": "H 97%", "motion": "stretches C–H symmetrically"}, {"frequency_cm-1": 3063, "symmetry": "A′ (⊥ b)", "relative_intensity": 1, "raman_active": true, "kinetic_energy": "H 91%", "motion": "stretches C–H antisymmetrically"}, {"frequency_cm-1": 3063, "symmetry": "A″ (∥ b)", "relative_intensity": 0, "raman_active": true, "kinetic_energy": "H 91%", "motion": "stretches C–H antisymmetrically"}, {"frequency_cm-1": 3089, "symmetry": "A′ (⊥ b)", "relative_intensity": 2, "raman_active": true, "kinetic_energy": "H 91%", "motion": "stretches C–H antisymmetrically"}, {"frequency_cm-1": 3092, "symmetry": "A″ (∥ b)", "relative_intensity": 0, "raman_active": true, "kinetic_energy": "H 91%", "motion": "stretches C–H antisymmetrically"}, {"frequency_cm-1": 3101, "symmetry": "A″ (∥ b)", "relative_intensity": 0, "raman_active": true, "kinetic_energy": "H 91%", "motion": "stretches C–H antisymmetrically"}, {"frequency_cm-1": 3101, "symmetry": "A′ (⊥ b)", "relative_intensity": 0, "raman_active": true, "kinetic_energy": "H 91%", "motion": "stretches C–H antisymmetrically"}]}, "ground_state": {"method": "r²SCAN+rVV10", "program": "dft", "energy_above_hull_meV_per_atom": 17, "magnetic_order": "none"}, "notes_on_the_results": {"notes": ["The Born charges, as means over directions and each element's atoms, are 2.72 for Sn, 0.01 for H, −0.19 for C, 3.34 for P and −1.92 for O. A line's dipole needn't follow from the mean Born charges, since their principal values run from 2.07 to 3.30 for Sn, from −0.53 to 0.11 for C, from 2.49 to 4.24 for P and from −3.45 to −0.84 for O."]}, "run_times": {"this_property": ["r²SCAN+rVV10 finite-difference Γ-point phonons with their ground state (24 atoms, 40 k-points): 3.5 min on 16 vCPUs (AMD EPYC).", "r²SCAN DFPT permittivity and Born charges with their ground state (24 atoms, 40 k-points, further k-points of its own for the field's response): 10 s on 16 vCPUs (AMD EPYC).", "Together these used 58 vCPU-minutes."]}}